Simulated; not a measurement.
{"formula": "Ba5InGa5", "space_group": "P-6m2", "property": "relaxed structure and formation energy", "method": {"name": "r²SCAN", "program": "dft", "known_error": "On alloys and other crystals with few anions or none in our tests, it missed measured formation enthalpies by 0.05 eV per atom and volumes by 1.5% on average. Its competing phases and elements may have used any of our builds. Put on one zero, their energies agreed within 0.13 meV per atom in nine of ten, but about one magnetic run in fifty ended in another state."}, "notes": ["A learned potential took the relaxation's first steps, and DFT finished it. No distortion of lower symmetry was looked for, except any that an order of spins or orbitals brings, so the crystal may be unstable against one.", "The hull is built from a list of measured and predicted phases of these elements, in the same method. Most of those were relaxed by a learned potential and then loosely by DFT, which in a few left the potential's cell as it was.", "The states at the Fermi level are averaged over about 0.1 eV.", "A label such as Ba1 counts that element's sites, in the structure's order.", "The formation energy is relative to bcc Ba, tetragonal In and α-Ga.", "Our list of phases has no other structure of this formula, so none was compared."], "structure": {"cell": {"a": 6.195, "c": 10.706}, "sites": [["Ba", "1a", 0, 0, 0], ["Ba", "2h", "1/3", "2/3", 0.334], ["Ba", "2i", "2/3", "1/3", 0.2005], ["In", "1c", "1/3", "2/3", 0], ["Ga", "2g", 0, 0, 0.3502], ["Ga", "3k", 0.806, 0.194, 0.5]], "relaxed_in": "r²SCAN", "before_relaxation": {"source": "a calculated one from the Alexandria database", "space_group": "P-6m2", "cell": {"a": 6.09, "c": 11.083}, "sites": [["Ba", "1a", 0, 0, 0], ["Ba", "2h", "1/3", "2/3", 0.3348], ["Ba", "2i", "2/3", "1/3", 0.2045], ["In", "1c", "1/3", "2/3", 0], ["Ga", "2g", 0, 0, 0.3255], ["Ga", "3k", 0.8193, 0.1807, 0.5]]}}, "values": {"formation_energy_eV_per_atom": -0.517, "energy_above_hull_meV_per_atom": 14, "cohesive_energy_eV_per_atom": 2.95, "band_gap_eV": 0.0, "states_at_fermi_level_per_eV_per_atom": 0.51, "unenhanced_sommerfeld_coefficient_mJ_per_K2_per_mol_of_atoms": 1.2, "density_g_per_cm3": 5.37, "volume_Å3_per_atom": 32.35, "magnetic_order": "none", "list_of_orders": [{"order": "parallel spins (0.2 μB on In)", "energy_meV_per_magnetic_atom": -16.3}, {"order": "spins opposed in all of the In–In pairs at 11.10 Å (0.2 μB on In)", "energy_meV_per_magnetic_atom": -14.8}, {"order": "no moments", "energy_meV_per_magnetic_atom": 0}], "dimensions_of_bonding": 3, "is_polar": false, "nearest_neighbours_Å": {"Ga–Ga": 2.59, "Ba–Ga": 3.54, "Ba–Ba": 3.56, "Ba–In": 3.58}, "neighbours": {"Ba1": "3 In at 3.58 Å, 2 Ga at 3.75 Å and 6 Ba at 4.17 Å", "Ba2": "4 Ba (1 at 3.56 and 3 at 3.85 Å), 1 In at 3.58 Å and 9 Ga at 3.58 Å", "Ba3": "6 Ga (3 at 3.54 and 3 at 3.92 Å), 7 Ba (3 at 3.85, 3 at 4.17 and 1 at 4.29 Å) and 3 In at 4.17 Å", "In": "11 Ba (5 at 3.58 and 6 at 4.17 Å)", "Ga1": "3 Ga at 2.63 Å and 7 Ba (3 at 3.58, 1 at 3.75 and 3 at 3.92 Å) [1 more Ga at 3.21 Å]", "Ga2": "4 Ga (2 at 2.59 and 2 at 2.63 Å) and 6 Ba (2 at 3.54 and 4 at 3.58 Å)"}, "lowest_mixture_of_other_formulas": [{"formula": "Ba5Ga6", "space_group": "P6_3/mcm", "share_of_atoms": 0.75, "formation_energy_eV_per_atom": -0.515, "structure_is_from": "the Materials Project"}, {"formula": "BaIn", "space_group": "Cmcm", "share_of_atoms": 0.182, "formation_energy_eV_per_atom": -0.579, "structure_is_from": "the Materials Project"}, {"formula": "BaGa2", "space_group": "P6/mmm", "share_of_atoms": 0.068, "formation_energy_eV_per_atom": -0.577, "structure_is_from": "the Materials Project"}], "energy_above_that_mixture_meV_per_atom": 14}, "notes_on_the_results": {"notes": ["No state is clearly lower than this one, of those found from five collinear starts. The list's distances and energies, per In, are from rougher runs with fewer k-points, on the structure relaxed from parallel spins. With the full k-points, and relaxed only where that promised a gain, this state lies 30 meV per In below parallel spins."]}, "run_times": {"relaxation_and_ground_state": ["The learned potential PET-MAD, first guess at the structure, which DFT may not use (11 atoms): 13 s on 4 vCPUs (AMD EPYC).", "r²SCAN single point, 6 runs (11 atoms): from 12 s (144 k-points, light settings) to 41 s (144 k-points, spin-polarised, light settings) on 4 vCPUs (AMD EPYC), summing to 2.7 min.", "r²SCAN single point, 5 runs (spin-polarised): from 14 s (22 atoms, 72 k-points, light settings) to 38 s (22 atoms, 192 k-points) on 16 vCPUs (AMD EPYC), summing to 2.4 min.", "r²SCAN relaxation, 5 runs: from 10 s (11 atoms, 144 k-points, 4 steps) to 2.4 min (22 atoms, 192 k-points, spin-polarised, 11 steps) on 16 vCPUs (AMD EPYC), summing to 5.6 min.", "r²SCAN single point, 2 runs (spin-polarised): 2.1 min (11 atoms, 320 k-points) and 5.8 min (22 atoms, 192 k-points) on 16 vCPUs (AMD EPYC).", "r²SCAN relaxation, 2 runs (22 atoms, 192 k-points, spin-polarised, 13 steps): 22 to 48 min each on 32 vCPUs (AMD EPYC).", "r²SCAN single point with band energies (11 atoms, 196 k-points, bands at 84 k-points): 18 s on 16 vCPUs (AMD EPYC).", "Together these used 42 vCPU-hours."]}}